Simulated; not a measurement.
{"formula": "Cs3Bi2I6Cl3", "space_group": "P-3m1", "property": "relaxed structure and ground state", "method": {"name": "PBEsol", "program": "VASP 6.6.1", "in_general": "The crystal is relaxed with density functional theory in VASP, a plane-wave PAW code, using PBEsol, a GGA functional, with spin. DFT starts from a learned potential's guess (PET-MAD or PET-OMat) where that lies near the starting structure, and from the starting structure too where the guess goes far. A few collinear magnetic orders are tried wherever a moment survives, and the relaxation keeps the starting symmetry unless such an order lowers it. All this is at 0 K, for perfectly ordered crystals, without zero-point energy, spin–orbit coupling, a Hubbard U or long-range dispersion forces. VASP gives the energies, forces and stresses, and our own optimiser moves the atoms and the cell, with the stress corrected for the finite cutoff.", "caveats": ["Spin–orbit coupling, which is left out, may narrow this gap. In our tests on 266 insulators with bismuth, pooled over methods from PBE and r²SCAN to hybrids and G₀W₀, it took 0.45 eV off the gap in the median, and up to 1.7."]}, "structure": {"cell": {"a": 8.187, "c": 9.927}, "sites": [["Cs", "1a", 0, 0, 0], ["Cs", "2d", "1/3", "2/3", 0.3214], ["Bi", "2d", "1/3", "2/3", 0.8368], ["I", "6i", 0.1623, 0.8377, 0.6705], ["Cl", "3e", 0.5, 0, 0]], "relaxed_in": "PBEsol", "starting_structure": "a calculated one, made by putting other elements into a structure from the Materials Project or the Crystallography Open Database and relaxing it with the learned potential PET-OMat", "before_relaxation": {"space_group": "P-3m1", "cell": {"a": 8.418, "c": 10.367}, "sites": [["Cs", "1a", 0, 0, 0], ["Cs", "2d", "1/3", "2/3", 0.3162], ["Bi", "2d", "1/3", "2/3", 0.8423], ["I", "6i", 0.1659, 0.8341, 0.679], ["Cl", "3e", 0.5, 0, 0]]}}, "values": {"volume_Å3_per_atom": 41.16, "density_g_per_cm3": 4.85, "formation_energy_eV_per_atom": -1.137, "band_gap_eV": 1.89, "least_direct_gap_eV": 1.93, "magnetic_order": "none"}, "notes_on_the_results": {"notes": ["Relaxed Cs₃Bi₂I₆Cl₃: space group P-3m1, 14 atoms in the primitive cell, 41.16 Å³ per atom, 4.85 g/cm³", "Neighbours: Cs1 has 6 I at 4.00 Å and 6 Cl at 4.09 Å [CsI₆Cl₆ cuboctahedron]. Cs2 has 3 Cl at 3.97 Å and 9 I (6 at 4.09 and 3 at 4.23 Å) [CsCl₃I₉ cuboctahedron]. Bi has 3 Cl at 2.87 Å and 3 I at 2.93 Å. I has 1 Bi at 2.93 Å and 4 Cs (1 at 4.00, 2 at 4.09 and 1 at 4.23 Å). Cl has 2 Bi at 2.87 Å (180° apart) and 4 Cs (2 at 3.97 and 2 at 4.09 Å).", "Formation energy: −1.137 eV per atom, from bcc Cs (space group Im-3m), rhombohedral Bi (space group R-3m), solid I₂ (space group Cmce) and Cl₂ molecules.", "Magnetism: no moments survive from a start with parallel spins.", "Band gap (PBEsol): 1.89 eV, indirect, from a point near k = (0.12, 0.08, 0) to Γ. At their nearest, the two edges' k-points lie 0.15 Å⁻¹ apart. The least direct gap is 1.93 eV, at Γ. Spin–orbit coupling, which is left out, may narrow this gap. In our tests on 266 insulators with bismuth, pooled over methods from PBE and r²SCAN to hybrids and G₀W₀, it took 0.45 eV off the gap in the median, and up to 1.7. Here k is in the reciprocal axes of the conventional cell."]}, "run_times": {"this_calculation": ["The learned potential PET-MAD, first guess at the structure, which DFT may not use (14 atoms): 13 s on 4 vCPUs (Intel Xeon).", "VASP, PBEsol single point (14 atoms, 18 k-points, spin-polarised, light settings): 61 s on 16 vCPUs (Intel Xeon).", "The learned potential PET-OMat, finite-difference Hessian to precondition DFT's relaxation, 2 runs (14 atoms): 9 to 11 s each on 4 vCPUs.", "VASP, PBEsol relaxation, 2 runs (14 atoms): 1.8 min (36 k-points, 3 steps) and 2.9 min (18 k-points, 4 steps) on 16 vCPUs (Intel Xeon).", "VASP, PBEsol single point with band energies (14 atoms, 18 k-points, bands at 104 k-points): 5.8 min on 16 vCPUs (AMD EPYC).", "Together these used 3.1 vCPU-hours."]}}